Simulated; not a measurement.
{"formula": "Zn4V2O9", "space_group": "P2_1", "property": "Raman spectrum", "method": {"name": "harmonic modes at Γ, from force constants, Born charges and Raman tensors by perturbation theory in r²SCAN, with Placzek's formula for a powder's areas at 532 nm and 300 K, off resonance", "program": "The DFT code, with our own scripts for the modes, their symmetries and their areas", "known_error": "In our tests on 40 insulators, half of 110 measured Raman lines were met within 1.4%, and nine in ten within 7%; the line of largest area was the one that is measured strongest in 8 of 10 crystals (whose spectra we took from memory), and no efficiency was set against a measured one."}, "notes": ["Strongest means of largest area. Widths aren't calculated, and a narrow line may stand taller.", "Only a few kinds of bond are examined in naming a mode's motion, so it may also stretch others.", "Stability away from Γ wasn't calculated.", "The remaining notes are on the crystal's structure and ground state.", "In our tests on thirteen oxides of pentavalent V, the gap in r²SCAN was from 13% narrower than the measured one to 30% wider, and more often wider."], "caution": "Some of these results are doubtful; see the notes after them.", "values": {"lines_allowed_by_symmetry": 177, "strongest_line_cm-1": 882, "strongest_line_percent_of_area": 10, "strongest_line_efficiency_1e-9_per_cm_per_sr": 170, "total_efficiency_1e-9_per_cm_per_sr": 1800, "lines": [{"frequency_cm-1": 58, "symmetry": "A", "area_percent_of_strongest": 13, "kinetic_energy_and_motion": "Zn 57%, O 29%"}, {"frequency_cm-1": 61, "symmetry": "B", "area_percent_of_strongest": 13, "kinetic_energy_and_motion": "Zn 74%, O 22%"}, {"frequency_cm-1": 66, "symmetry": "A", "area_percent_of_strongest": 2, "kinetic_energy_and_motion": "Zn 82%"}, {"frequency_cm-1": 71, "symmetry": "B", "area_percent_of_strongest": 2, "kinetic_energy_and_motion": "Zn 71%, O 20%"}, {"frequency_cm-1": 77, "symmetry": "A", "area_percent_of_strongest": 1, "kinetic_energy_and_motion": "Zn 43%, O 40%, V 17%"}, {"frequency_cm-1": 80, "symmetry": "B", "area_percent_of_strongest": 2, "kinetic_energy_and_motion": "Zn 75%, O 15%"}, {"frequency_cm-1": 82, "symmetry": "A", "area_percent_of_strongest": 17, "kinetic_energy_and_motion": "Zn 62%, O 29%"}, {"frequency_cm-1": 84, "symmetry": "B", "area_percent_of_strongest": 1, "kinetic_energy_and_motion": "Zn 77%, O 16%"}, {"frequency_cm-1": 89, "symmetry": "A", "area_percent_of_strongest": 6, "kinetic_energy_and_motion": "Zn 47%, O 39%"}, {"frequency_cm-1": 92, "symmetry": "B", "area_percent_of_strongest": "<1", "kinetic_energy_and_motion": "Zn 63%, O 25%"}, {"frequency_cm-1": 93, "symmetry": "A", "area_percent_of_strongest": 3, "kinetic_energy_and_motion": "Zn 77%, O 18%"}, {"frequency_cm-1": 95, "symmetry": "B", "area_percent_of_strongest": 7, "kinetic_energy_and_motion": "Zn 63%, O 26%"}, {"frequency_cm-1": 97, "symmetry": "A", "area_percent_of_strongest": 1, "kinetic_energy_and_motion": "Zn 66%, O 24%"}, {"frequency_cm-1": 99, "symmetry": "A", "area_percent_of_strongest": "<1", "kinetic_energy_and_motion": "Zn 47%, O 32%, V 21%"}, {"frequency_cm-1": 101, "symmetry": "B", "area_percent_of_strongest": 1, "kinetic_energy_and_motion": "Zn 57%, O 28%, V 15%"}, {"frequency_cm-1": 103, "symmetry": "A", "area_percent_of_strongest": 5, "kinetic_energy_and_motion": "Zn 48%, O 38%"}, {"frequency_cm-1": 106, "symmetry": "A", "area_percent_of_strongest": 2, "kinetic_energy_and_motion": "Zn 68%, O 22%"}, {"frequency_cm-1": 107, "symmetry": "B", "area_percent_of_strongest": 6, "kinetic_energy_and_motion": "Zn 51%, O 32%, V 17%"}, {"frequency_cm-1": 110, "symmetry": "A", "area_percent_of_strongest": 2, "kinetic_energy_and_motion": "Zn 48%, O 36%, V 16%"}, {"frequency_cm-1": 110, "symmetry": "B", "area_percent_of_strongest": 2, "kinetic_energy_and_motion": "Zn 48%, O 37%, V 15%"}, {"frequency_cm-1": 115, "symmetry": "A", "area_percent_of_strongest": 5, "kinetic_energy_and_motion": "Zn 48%, O 34%, V 18%"}, {"frequency_cm-1": 115, "symmetry": "B", "area_percent_of_strongest": "<1", "kinetic_energy_and_motion": "Zn 64%, O 27%"}, {"frequency_cm-1": 116, "symmetry": "B", "area_percent_of_strongest": 2, "kinetic_energy_and_motion": "Zn 55%, O 31%"}, {"frequency_cm-1": 118, "symmetry": "B", "area_percent_of_strongest": 6, "kinetic_energy_and_motion": "Zn 70%, O 23%"}, {"frequency_cm-1": 118, "symmetry": "A", "area_percent_of_strongest": 8, "kinetic_energy_and_motion": "Zn 65%, O 25%"}, {"frequency_cm-1": 121, "symmetry": "B", "area_percent_of_strongest": 3, "kinetic_energy_and_motion": "Zn 46%, O 41%"}, {"frequency_cm-1": 122, "symmetry": "A", "area_percent_of_strongest": 8, "kinetic_energy_and_motion": "Zn 50%, O 29%, V 21%"}, {"frequency_cm-1": 125, "symmetry": "B", "area_percent_of_strongest": 2, "kinetic_energy_and_motion": "Zn 54%, O 28%, V 17%"}, {"frequency_cm-1": 128, "symmetry": "A", "area_percent_of_strongest": "<1", "kinetic_energy_and_motion": "Zn 65%, O 20%, V 15%"}, {"frequency_cm-1": 131, "symmetry": "A", "area_percent_of_strongest": 3, "kinetic_energy_and_motion": "Zn 57%, O 29%"}, {"frequency_cm-1": 135, "symmetry": "B", "area_percent_of_strongest": "<1", "kinetic_energy_and_motion": "O 57%, Zn 23%, V 20%"}, {"frequency_cm-1": 135, "symmetry": "A", "area_percent_of_strongest": 3, "kinetic_energy_and_motion": "Zn 62%, O 22%, V 15%"}, {"frequency_cm-1": 139, "symmetry": "A", "area_percent_of_strongest": 4, "kinetic_energy_and_motion": "Zn 47%, O 38%"}, {"frequency_cm-1": 141, "symmetry": "A", "area_percent_of_strongest": 3, "kinetic_energy_and_motion": "Zn 57%, O 32%"}, {"frequency_cm-1": 142, "symmetry": "B", "area_percent_of_strongest": 2, "kinetic_energy_and_motion": "Zn 57%, O 30%"}, {"frequency_cm-1": 145, "symmetry": "B", "area_percent_of_strongest": "<1", "kinetic_energy_and_motion": "Zn 60%, O 32%"}, {"frequency_cm-1": 146, "symmetry": "A", "area_percent_of_strongest": 4, "kinetic_energy_and_motion": "Zn 58%, O 32%"}, {"frequency_cm-1": 147, "symmetry": "B", "area_percent_of_strongest": 2, "kinetic_energy_and_motion": "O 54%, Zn 37%"}, {"frequency_cm-1": 149, "symmetry": "A", "area_percent_of_strongest": 3, "kinetic_energy_and_motion": "Zn 56%, O 26%, V 18%"}, {"frequency_cm-1": 155, "symmetry": "A", "area_percent_of_strongest": "<1", "kinetic_energy_and_motion": "O 47%, Zn 45%"}, {"frequency_cm-1": 156, "symmetry": "B", "area_percent_of_strongest": "<1", "kinetic_energy_and_motion": "Zn 62%, O 33%"}, {"frequency_cm-1": 158, "symmetry": "B", "area_percent_of_strongest": 1, "kinetic_energy_and_motion": "Zn 64%, O 27%"}, {"frequency_cm-1": 161, "symmetry": "B", "area_percent_of_strongest": 1, "kinetic_energy_and_motion": "Zn 56%, O 33%"}, {"frequency_cm-1": 162, "symmetry": "A", "area_percent_of_strongest": 1, "kinetic_energy_and_motion": "Zn 60%, O 34%"}, {"frequency_cm-1": 164, "symmetry": "A", "area_percent_of_strongest": 3, "kinetic_energy_and_motion": "Zn 56%, O 31%"}, {"frequency_cm-1": 166, "symmetry": "B", "area_percent_of_strongest": "<1", "kinetic_energy_and_motion": "Zn 59%, O 27%"}, {"frequency_cm-1": 167, "symmetry": "A", "area_percent_of_strongest": 1, "kinetic_energy_and_motion": "Zn 71%, O 20%"}, {"frequency_cm-1": 168, "symmetry": "B", "area_percent_of_strongest": "<1", "kinetic_energy_and_motion": "Zn 48%, O 45%"}, {"frequency_cm-1": 174, "symmetry": "A", "area_percent_of_strongest": 6, "kinetic_energy_and_motion": "Zn 45%, O 43%"}, {"frequency_cm-1": 177, "symmetry": "B", "area_percent_of_strongest": "<1", "kinetic_energy_and_motion": "O 44%, Zn 41%"}, {"frequency_cm-1": 179, "symmetry": "B", "area_percent_of_strongest": "<1", "kinetic_energy_and_motion": "Zn 53%, O 36%"}, {"frequency_cm-1": 183, "symmetry": "B", "area_percent_of_strongest": 2, "kinetic_energy_and_motion": "Zn 60%, O 27%"}, {"frequency_cm-1": 183, "symmetry": "A", "area_percent_of_strongest": 4, "kinetic_energy_and_motion": "Zn 49%, O 40%"}, {"frequency_cm-1": 186, "symmetry": "A", "area_percent_of_strongest": 2, "kinetic_energy_and_motion": "O 52%, Zn 38%"}, {"frequency_cm-1": 193, "symmetry": "A", "area_percent_of_strongest": 7, "kinetic_energy_and_motion": "O 52%, Zn 38%"}, {"frequency_cm-1": 194, "symmetry": "B", "area_percent_of_strongest": "<1", "kinetic_energy_and_motion": "O 54%, Zn 40%"}, {"frequency_cm-1": 199, "symmetry": "B", "area_percent_of_strongest": 1, "kinetic_energy_and_motion": "Zn 51%, O 37%"}, {"frequency_cm-1": 199, "symmetry": "A", "area_percent_of_strongest": 1, "kinetic_energy_and_motion": "O 56%, Zn 34%"}, {"frequency_cm-1": 201, "symmetry": "B", "area_percent_of_strongest": 3, "kinetic_energy_and_motion": "O 47%, Zn 39%"}, {"frequency_cm-1": 206, "symmetry": "A", "area_percent_of_strongest": 5, "kinetic_energy_and_motion": "O 45%, Zn 34%, V 21%"}, {"frequency_cm-1": 207, "symmetry": "B", "area_percent_of_strongest": 2, "kinetic_energy_and_motion": "Zn 46%, O 45%"}, {"frequency_cm-1": 213, "symmetry": "B", "area_percent_of_strongest": 2, "kinetic_energy_and_motion": "O 46%, Zn 42%"}, {"frequency_cm-1": 213, "symmetry": "A", "area_percent_of_strongest": 2, "kinetic_energy_and_motion": "O 54%, Zn 39%"}, {"frequency_cm-1": 215, "symmetry": "B", "area_percent_of_strongest": 2, "kinetic_energy_and_motion": "O 52%, Zn 40%"}, {"frequency_cm-1": 216, "symmetry": "A", "area_percent_of_strongest": 4, "kinetic_energy_and_motion": "Zn 47%, O 43%"}, {"frequency_cm-1": 223, "symmetry": "A", "area_percent_of_strongest": 2, "kinetic_energy_and_motion": "O 54%, Zn 36%"}, {"frequency_cm-1": 225, "symmetry": "B", "area_percent_of_strongest": "<1", "kinetic_energy_and_motion": "Zn 48%, O 39%"}, {"frequency_cm-1": 226, "symmetry": "A", "area_percent_of_strongest": 2, "kinetic_energy_and_motion": "Zn 51%, O 42%"}, {"frequency_cm-1": 231, "symmetry": "B", "area_percent_of_strongest": "<1", "kinetic_energy_and_motion": "O 61%, Zn 27%"}, {"frequency_cm-1": 233, "symmetry": "A", "area_percent_of_strongest": 1, "kinetic_energy_and_motion": "Zn 51%, O 28%, V 21%"}, {"frequency_cm-1": 238, "symmetry": "A", "area_percent_of_strongest": 2, "kinetic_energy_and_motion": "O 50%, Zn 40%"}, {"frequency_cm-1": 238, "symmetry": "B", "area_percent_of_strongest": 1, "kinetic_energy_and_motion": "Zn 69%, O 25%"}, {"frequency_cm-1": 242, "symmetry": "B", "area_percent_of_strongest": 2, "kinetic_energy_and_motion": "O 54%, Zn 34%"}, {"frequency_cm-1": 242, "symmetry": "B", "area_percent_of_strongest": 1, "kinetic_energy_and_motion": "O 48%, Zn 31%, V 20%"}, {"frequency_cm-1": 251, "symmetry": "A", "area_percent_of_strongest": 1, "kinetic_energy_and_motion": "O 61%, Zn 28%"}, {"frequency_cm-1": 256, "symmetry": "B", "area_percent_of_strongest": 4, "kinetic_energy_and_motion": "O 41%, Zn 38%, V 21%"}, {"frequency_cm-1": 259, "symmetry": "B", "area_percent_of_strongest": 7, "kinetic_energy_and_motion": "O 70%, V 16%"}, {"frequency_cm-1": 261, "symmetry": "A", "area_percent_of_strongest": 2, "kinetic_energy_and_motion": "O 62%, Zn 25%"}, {"frequency_cm-1": 264, "symmetry": "A", "area_percent_of_strongest": 5, "kinetic_energy_and_motion": "O 70%, Zn 19%"}, {"frequency_cm-1": 274, "symmetry": "A", "area_percent_of_strongest": 3, "kinetic_energy_and_motion": "O 58%, Zn 35%"}, {"frequency_cm-1": 275, "symmetry": "B", "area_percent_of_strongest": 2, "kinetic_energy_and_motion": "O 63%, Zn 22%"}, {"frequency_cm-1": 279, "symmetry": "B", "area_percent_of_strongest": 1, "kinetic_energy_and_motion": "O 63%, V 23%"}, {"frequency_cm-1": 280, "symmetry": "A", "area_percent_of_strongest": 6, "kinetic_energy_and_motion": "O 77%"}, {"frequency_cm-1": 283, "symmetry": "A", "area_percent_of_strongest": 1, "kinetic_energy_and_motion": "O 60%, Zn 26%"}, {"frequency_cm-1": 284, "symmetry": "B", "area_percent_of_strongest": "<1", "kinetic_energy_and_motion": "O 75%"}, {"frequency_cm-1": 291, "symmetry": "A", "area_percent_of_strongest": 3, "kinetic_energy_and_motion": "O 67%, Zn 21%"}, {"frequency_cm-1": 291, "symmetry": "B", "area_percent_of_strongest": 2, "kinetic_energy_and_motion": "O 70%, Zn 17%; stretches Zn–O"}, {"frequency_cm-1": 295, "symmetry": "B", "area_percent_of_strongest": 5, "kinetic_energy_and_motion": "O 75%, Zn 16%"}, {"frequency_cm-1": 298, "symmetry": "A", "area_percent_of_strongest": 3, "kinetic_energy_and_motion": "O 72%, V 15%"}, {"frequency_cm-1": 301, "symmetry": "A", "area_percent_of_strongest": 3, "kinetic_energy_and_motion": "O 56%, V 22%, Zn 22%"}, {"frequency_cm-1": 304, "symmetry": "B", "area_percent_of_strongest": "<1", "kinetic_energy_and_motion": "O 57%, V 25%, Zn 18%"}, {"frequency_cm-1": 306, "symmetry": "A", "area_percent_of_strongest": 4, "kinetic_energy_and_motion": "O 65%, V 19%, Zn 15%"}, {"frequency_cm-1": 319, "symmetry": "B", "area_percent_of_strongest": 36, "kinetic_energy_and_motion": "O 74%, V 20%; bends VO₄ groups"}, {"frequency_cm-1": 321, "symmetry": "B", "area_percent_of_strongest": 7, "kinetic_energy_and_motion": "O 63%, V 23%"}, {"frequency_cm-1": 322, "symmetry": "A", "area_percent_of_strongest": 3, "kinetic_energy_and_motion": "O 77%"}, {"frequency_cm-1": 325, "symmetry": "A", "area_percent_of_strongest": 8, "kinetic_energy_and_motion": "O 63%, V 20%, Zn 17%; stretches Zn–O"}, {"frequency_cm-1": 326, "symmetry": "B", "area_percent_of_strongest": 3, "kinetic_energy_and_motion": "O 69%, Zn 16%, V 15%; bends VO₄ groups"}, {"frequency_cm-1": 329, "symmetry": "A", "area_percent_of_strongest": 3, "kinetic_energy_and_motion": "O 58%, Zn 22%, V 21%"}, {"frequency_cm-1": 333, "symmetry": "B", "area_percent_of_strongest": "<1", "kinetic_energy_and_motion": "O 76%, V 18%; bends VO₄ groups"}, {"frequency_cm-1": 341, "symmetry": "A", "area_percent_of_strongest": 7, "kinetic_energy_and_motion": "O 91%; bends VO₄ groups"}, {"frequency_cm-1": 341, "symmetry": "B", "area_percent_of_strongest": 6, "kinetic_energy_and_motion": "O 77%; bends VO₄ groups"}, {"frequency_cm-1": 345, "symmetry": "B", "area_percent_of_strongest": "<1", "kinetic_energy_and_motion": "O 72%, V 15%; bends VO₄ groups"}, {"frequency_cm-1": 351, "symmetry": "B", "area_percent_of_strongest": "<1", "kinetic_energy_and_motion": "O 75%, V 15%; stretches Zn–O"}, {"frequency_cm-1": 357, "symmetry": "A", "area_percent_of_strongest": 9, "kinetic_energy_and_motion": "O 82%; bends VO₄ groups"}, {"frequency_cm-1": 365, "symmetry": "A", "area_percent_of_strongest": 3, "kinetic_energy_and_motion": "O 80%; bends VO₄ groups"}, {"frequency_cm-1": 370, "symmetry": "A", "area_percent_of_strongest": 2, "kinetic_energy_and_motion": "O 82%; bends VO₄ groups"}, {"frequency_cm-1": 371, "symmetry": "B", "area_percent_of_strongest": 8, "kinetic_energy_and_motion": "O 73%, V 21%; bends VO₄ groups"}, {"frequency_cm-1": 374, "symmetry": "B", "area_percent_of_strongest": 9, "kinetic_energy_and_motion": "O 77%, V 19%; bends VO₄ groups"}, {"frequency_cm-1": 377, "symmetry": "A", "area_percent_of_strongest": "<1", "kinetic_energy_and_motion": "O 80%, V 16%; bends VO₄ groups"}, {"frequency_cm-1": 381, "symmetry": "A", "area_percent_of_strongest": 5, "kinetic_energy_and_motion": "O 73%, V 19%; bends VO₄ groups"}, {"frequency_cm-1": 383, "symmetry": "B", "area_percent_of_strongest": 6, "kinetic_energy_and_motion": "O 87%; bends VO₄ groups"}, {"frequency_cm-1": 386, "symmetry": "B", "area_percent_of_strongest": 2, "kinetic_energy_and_motion": "O 88%; bends VO₄ groups"}, {"frequency_cm-1": 390, "symmetry": "A", "area_percent_of_strongest": 5, "kinetic_energy_and_motion": "O 84%; bends VO₄ groups"}, {"frequency_cm-1": 397, "symmetry": "B", "area_percent_of_strongest": "<1", "kinetic_energy_and_motion": "O 85%; bends VO₄ groups"}, {"frequency_cm-1": 398, "symmetry": "A", "area_percent_of_strongest": "<1", "kinetic_energy_and_motion": "O 87%; bends VO₄ groups"}, {"frequency_cm-1": 399, "symmetry": "B", "area_percent_of_strongest": "<1", "kinetic_energy_and_motion": "O 88%; bends VO₄ groups"}, {"frequency_cm-1": 400, "symmetry": "A", "area_percent_of_strongest": "<1", "kinetic_energy_and_motion": "O 81%; bends VO₄ groups"}, {"frequency_cm-1": 408, "symmetry": "A", "area_percent_of_strongest": 2, "kinetic_energy_and_motion": "O 93%; bends VO₄ groups"}, {"frequency_cm-1": 408, "symmetry": "B", "area_percent_of_strongest": 2, "kinetic_energy_and_motion": "O 88%; bends VO₄ groups"}, {"frequency_cm-1": 415, "symmetry": "B", "area_percent_of_strongest": 2, "kinetic_energy_and_motion": "O 88%; bends VO₄ groups"}, {"frequency_cm-1": 424, "symmetry": "A", "area_percent_of_strongest": 1, "kinetic_energy_and_motion": "O 87%; stretches Zn–O"}, {"frequency_cm-1": 427, "symmetry": "B", "area_percent_of_strongest": "<1", "kinetic_energy_and_motion": "O 92%; stretches Zn–O"}, {"frequency_cm-1": 434, "symmetry": "B", "area_percent_of_strongest": 1, "kinetic_energy_and_motion": "O 89%; stretches Zn–O"}, {"frequency_cm-1": 438, "symmetry": "A", "area_percent_of_strongest": 3, "kinetic_energy_and_motion": "O 85%; bends VO₄ groups"}, {"frequency_cm-1": 449, "symmetry": "A", "area_percent_of_strongest": 1, "kinetic_energy_and_motion": "O 85%; bends VO₄ groups"}, {"frequency_cm-1": 450, "symmetry": "B", "area_percent_of_strongest": "<1", "kinetic_energy_and_motion": "O 91%; bends VO₄ groups"}, {"frequency_cm-1": 452, "symmetry": "A", "area_percent_of_strongest": 2, "kinetic_energy_and_motion": "O 91%; stretches Zn–O"}, {"frequency_cm-1": 456, "symmetry": "A", "area_percent_of_strongest": "<1", "kinetic_energy_and_motion": "O 91%; stretches Zn–O"}, {"frequency_cm-1": 458, "symmetry": "B", "area_percent_of_strongest": 3, "kinetic_energy_and_motion": "O 90%; stretches Zn–O"}, {"frequency_cm-1": 464, "symmetry": "B", "area_percent_of_strongest": 2, "kinetic_energy_and_motion": "O 92%; stretches Zn–O"}, {"frequency_cm-1": 472, "symmetry": "A", "area_percent_of_strongest": 9, "kinetic_energy_and_motion": "O 91%; bends VO₄ groups"}, {"frequency_cm-1": 472, "symmetry": "B", "area_percent_of_strongest": 6, "kinetic_energy_and_motion": "O 91%; stretches Zn–O"}, {"frequency_cm-1": 486, "symmetry": "A", "area_percent_of_strongest": 5, "kinetic_energy_and_motion": "O 89%; stretches Zn–O"}, {"frequency_cm-1": 490, "symmetry": "B", "area_percent_of_strongest": "<1", "kinetic_energy_and_motion": "O 92%; bends VO₄ groups"}, {"frequency_cm-1": 492, "symmetry": "A", "area_percent_of_strongest": 5, "kinetic_energy_and_motion": "O 93%; bends VO₄ groups"}, {"frequency_cm-1": 495, "symmetry": "A", "area_percent_of_strongest": "<1", "kinetic_energy_and_motion": "O 90%; bends VO₄ groups"}, {"frequency_cm-1": 500, "symmetry": "B", "area_percent_of_strongest": 3, "kinetic_energy_and_motion": "O 90%; bends VO₄ groups"}, {"frequency_cm-1": 507, "symmetry": "B", "area_percent_of_strongest": 2, "kinetic_energy_and_motion": "O 92%; stretches Zn–O"}, {"frequency_cm-1": 513, "symmetry": "A", "area_percent_of_strongest": "<1", "kinetic_energy_and_motion": "O 91%; stretches Zn–O"}, {"frequency_cm-1": 515, "symmetry": "A", "area_percent_of_strongest": 3, "kinetic_energy_and_motion": "O 91%; bends VO₄ groups"}, {"frequency_cm-1": 517, "symmetry": "B", "area_percent_of_strongest": 2, "kinetic_energy_and_motion": "O 93%; stretches Zn–O"}, {"frequency_cm-1": 530, "symmetry": "B", "area_percent_of_strongest": "<1", "kinetic_energy_and_motion": "O 94%; stretches Zn–O"}, {"frequency_cm-1": 532, "symmetry": "A", "area_percent_of_strongest": 2, "kinetic_energy_and_motion": "O 94%; stretches Zn–O"}, {"frequency_cm-1": 572, "symmetry": "A", "area_percent_of_strongest": "<1", "kinetic_energy_and_motion": "O 94%; stretches Zn–O"}, {"frequency_cm-1": 574, "symmetry": "B", "area_percent_of_strongest": "<1", "kinetic_energy_and_motion": "O 93%; stretches Zn–O"}, {"frequency_cm-1": 659, "symmetry": "A", "area_percent_of_strongest": 1, "kinetic_energy_and_motion": "O 71%, V 29%; stretches V–O antisymmetrically"}, {"frequency_cm-1": 686, "symmetry": "B", "area_percent_of_strongest": "<1", "kinetic_energy_and_motion": "O 76%, V 24%; stretches V–O antisymmetrically"}, {"frequency_cm-1": 707, "symmetry": "A", "area_percent_of_strongest": "<1", "kinetic_energy_and_motion": "O 63%, V 37%; stretches V–O antisymmetrically"}, {"frequency_cm-1": 736, "symmetry": "B", "area_percent_of_strongest": "<1", "kinetic_energy_and_motion": "O 66%, V 33%; stretches V–O antisymmetrically"}, {"frequency_cm-1": 736, "symmetry": "A", "area_percent_of_strongest": "<1", "kinetic_energy_and_motion": "O 69%, V 31%; stretches V–O antisymmetrically"}, {"frequency_cm-1": 748, "symmetry": "A", "area_percent_of_strongest": "<1", "kinetic_energy_and_motion": "O 67%, V 33%; stretches V–O antisymmetrically"}, {"frequency_cm-1": 756, "symmetry": "B", "area_percent_of_strongest": "<1", "kinetic_energy_and_motion": "O 68%, V 32%; stretches V–O antisymmetrically"}, {"frequency_cm-1": 761, "symmetry": "B", "area_percent_of_strongest": "<1", "kinetic_energy_and_motion": "O 66%, V 33%; stretches V–O antisymmetrically"}, {"frequency_cm-1": 764, "symmetry": "A", "area_percent_of_strongest": "<1", "kinetic_energy_and_motion": "O 73%, V 27%; stretches V–O antisymmetrically"}, {"frequency_cm-1": 771, "symmetry": "A", "area_percent_of_strongest": 2, "kinetic_energy_and_motion": "O 73%, V 27%; stretches V–O antisymmetrically"}, {"frequency_cm-1": 778, "symmetry": "B", "area_percent_of_strongest": "<1", "kinetic_energy_and_motion": "O 69%, V 31%; stretches V–O antisymmetrically"}, {"frequency_cm-1": 793, "symmetry": "B", "area_percent_of_strongest": 3, "kinetic_energy_and_motion": "O 79%, V 21%; stretches V–O"}, {"frequency_cm-1": 796, "symmetry": "A", "area_percent_of_strongest": 17, "kinetic_energy_and_motion": "O 77%, V 23%; stretches V–O antisymmetrically"}, {"frequency_cm-1": 801, "symmetry": "A", "area_percent_of_strongest": 47, "kinetic_energy_and_motion": "O 77%, V 23%; stretches V–O"}, {"frequency_cm-1": 803, "symmetry": "B", "area_percent_of_strongest": 8, "kinetic_energy_and_motion": "O 76%, V 24%; stretches V–O antisymmetrically"}, {"frequency_cm-1": 810, "symmetry": "B", "area_percent_of_strongest": "<1", "kinetic_energy_and_motion": "O 89%; stretches V–O"}, {"frequency_cm-1": 827, "symmetry": "A", "area_percent_of_strongest": 64, "kinetic_energy_and_motion": "O 85%; stretches V–O"}, {"frequency_cm-1": 830, "symmetry": "A", "area_percent_of_strongest": 9, "kinetic_energy_and_motion": "O 80%, V 20%; stretches V–O"}, {"frequency_cm-1": 837, "symmetry": "B", "area_percent_of_strongest": 4, "kinetic_energy_and_motion": "O 75%, V 25%; stretches V–O antisymmetrically"}, {"frequency_cm-1": 842, "symmetry": "A", "area_percent_of_strongest": 13, "kinetic_energy_and_motion": "O 84%, V 16%; stretches V–O"}, {"frequency_cm-1": 845, "symmetry": "B", "area_percent_of_strongest": 5, "kinetic_energy_and_motion": "O 82%, V 18%; stretches V–O"}, {"frequency_cm-1": 847, "symmetry": "B", "area_percent_of_strongest": 5, "kinetic_energy_and_motion": "O 83%, V 16%; stretches V–O"}, {"frequency_cm-1": 863, "symmetry": "A", "area_percent_of_strongest": 56, "kinetic_energy_and_motion": "O 78%, V 22%; stretches V–O antisymmetrically"}, {"frequency_cm-1": 877, "symmetry": "B", "area_percent_of_strongest": 32, "kinetic_energy_and_motion": "O 88%; stretches V–O"}, {"frequency_cm-1": 882, "symmetry": "A", "area_percent_of_strongest": 100, "kinetic_energy_and_motion": "O 92%; stretches V–O"}, {"frequency_cm-1": 890, "symmetry": "A", "area_percent_of_strongest": 20, "kinetic_energy_and_motion": "O 81%, V 19%; stretches V–O"}, {"frequency_cm-1": 903, "symmetry": "B", "area_percent_of_strongest": 21, "kinetic_energy_and_motion": "O 77%, V 23%; stretches V–O antisymmetrically"}, {"frequency_cm-1": 921, "symmetry": "A", "area_percent_of_strongest": 50, "kinetic_energy_and_motion": "O 78%, V 22%; stretches V–O antisymmetrically"}, {"frequency_cm-1": 934, "symmetry": "B", "area_percent_of_strongest": 4, "kinetic_energy_and_motion": "O 77%, V 23%; stretches V–O antisymmetrically"}, {"frequency_cm-1": 945, "symmetry": "B", "area_percent_of_strongest": 8, "kinetic_energy_and_motion": "O 75%, V 25%; stretches V–O antisymmetrically"}, {"frequency_cm-1": 966, "symmetry": "A", "area_percent_of_strongest": 79, "kinetic_energy_and_motion": "O 81%, V 18%; stretches V–O"}, {"frequency_cm-1": 971, "symmetry": "B", "area_percent_of_strongest": 1, "kinetic_energy_and_motion": "O 80%, V 20%; stretches V–O"}], "optical_modes_by_where_symmetry_allows_them": {"Raman and infrared": "89A + 88B"}, "mean_electronic_permittivity": 4.27}, "structure": {"cell": {"a": 9.668, "b": 8.135, "c": 10.326, "beta": 117.27}, "sites": [["Zn", "2a", 0.0635, 0, 0.2366], ["Zn", "2a", 0.0664, 0.3882, 0.2273], ["Zn", "2a", 0.1936, 0.7517, 0.0823], ["Zn", "2a", 0.2518, 0.0068, 0.7402], ["Zn", "2a", 0.2607, 0.3816, 0.7376], ["Zn", "2a", 0.285, 0.7031, 0.3885], ["Zn", "2a", 0.3976, 0.4536, 0.2069], ["Zn", "2a", 0.4403, 0.0301, 0.2824], ["V", "2a", 0.0425, 0.7037, 0.5565], ["V", "2a", 0.144, 0.1748, 0.0035], ["V", "2a", 0.3598, 0.1894, 0.5202], ["V", "2a", 0.4678, 0.6776, 0.9696], ["O", "2a", 0.0115, 0.1824, 0.0794], ["O", "2a", 0.0581, 0.878, 0.6616], ["O", "2a", 0.0796, 0.5307, 0.6683], ["O", "2a", 0.0716, 0.3144, 0.8707], ["O", "2a", 0.131, 0.1964, 0.6013], ["O", "2a", 0.1377, 0.9768, 0.9455], ["O", "2a", 0.1848, 0.718, 0.5096], ["O", "2a", 0.1863, 0.1892, 0.3658], ["O", "2a", 0.2214, 0.5411, 0.2342], ["O", "2a", 0.2591, 0.8911, 0.2555], ["O", "2a", 0.3205, 0.2277, 0.1486], ["O", "2a", 0.3456, 0.195, 0.8852], ["O", "2a", 0.3461, 0.6294, 0.0454], ["O", "2a", 0.3825, 0.3713, 0.6076], ["O", "2a", 0.3972, 0.0253, 0.6404], ["O", "2a", 0.4154, 0.8555, 0.878], ["O", "2a", 0.4482, 0.5263, 0.8454], ["O", "2a", 0.4987, 0.1765, 0.4597]], "relaxed_in": "r²SCAN", "starting_structure": "a measured one from the Crystallography Open Database"}, "ground_state": {"method": "r²SCAN", "program": "dft", "energy_above_hull_meV_per_atom": 8, "magnetic_order": "none"}, "notes_on_the_results": {"notes": ["The line at 966 cm⁻¹ is 79% as strong as the strongest, so the calculation's error could make them change places.", "In the vibration at 882 cm⁻¹, with the largest move of an atom taken as 0.1 Å, the first-order changes of length include −0.01 to +0.12 Å for V–O (1.66 to 1.78 Å long, and changing most at 1.67) and −0.09 to +0.01 Å for Zn–O (1.90 to 2.25 Å long, and changing most at 1.99).", "For the three strongest lines, the sites with at least 15% of the kinetic energy are: O16 (30%), O14 (27%) and O17 (17%) in the A line at 882 cm⁻¹; O7 (74%) and V1 (16%) in the A line at 966 cm⁻¹; O6 (39%) in the A line at 827 cm⁻¹. An element's sites are numbered in the structure's order.", "With a least direct gap of only 2.73 eV in r²SCAN, the Raman strengths are rough, and in our test a gap of 1.2 eV gave ZnO the wrong strongest line. They grow fast as a gap narrows, so any error in the gap shows in them, and a laser of 2.33 eV that is near the real gap, or above it, gives other strengths, by resonance.", "Polar modes are given at their transverse frequencies, with only the Raman area that is scattered within about 15 cm⁻¹ of those. Their longitudinal and oblique waves scatter at other frequencies, up to 987 cm⁻¹, and are left out of the lines, the total and the shares."]}, "run_times": {"this_property": ["r²SCAN DFPT Γ-point phonons, permittivity and Born charges with their ground state (60 atoms, 24 k-points, further k-points of its own for the field's response): 14 min on 16 vCPUs (AMD EPYC).", "r²SCAN DFPT Raman tensors and χ⁽²⁾ with their ground state (60 atoms, 3×3×3 k-mesh, further k-points of its own for the field's response): 16 s on one H100 GPU.", "Together these used 3.6 vCPU-hours and 16 s of an H100."]}}